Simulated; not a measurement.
{"formula": "Ca7SeCl12", "space_group": "R-3", "property": "refractive index and optical absorption", "method": {"name": "r²SCAN+rVV10 by independent particles, moved to HSE06's gap, without excitons, local fields, phonons or spin–orbit coupling", "program": "dft", "known_error": "In our tests on 54 crystals with direct gaps over 1.2 eV, it missed the refractive index measured below the gap by 3% on average, while Abbe numbers were about a quarter too high, and absorption near the edge was often only half the measured."}, "notes": ["Coordinates of k are in the reciprocal axes of the conventional cell.", "The remaining notes are on the crystal's structure and ground state.", "The gap of a halide in r²SCAN+rVV10 is typically 25 to 35% too narrow, by our tests."], "caution": "Some of these results are doubtful; see the notes after them.", "values": {"refractive_index_at_long_wavelengths": 1.69, "electronic_permittivity": 2.84, "refractive_index_at_589_nm": 1.71, "refractive_index_at_589_nm_by_polarisation": {"across c": 1.71, "along c": 1.72}, "birefringence_at_long_wavelengths": 0.006, "birefringence_at_589_nm": 0.007, "abbe_number": 39, "onset_of_direct_absorption_at_1_per_μm_eV": 5.81, "onset_above_band_gap_eV": 0.03, "onset_of_direct_absorption_at_10_per_μm_eV": 5.96, "direct_absorption_at_589_nm_per_μm": 0, "efficiency_of_an_ideal_solar_cell_0.5_μm_thick_by_direct_absorption_percent": 0.0}, "structure": {"cell": {"a": 14.288, "c": 9.841}, "sites": [["Ca", "3a", 0, 0, 0], ["Ca", "18f", 0.0394, 0.1837, 0.3274], ["Se", "3b", 0, 0, 0.5], ["Cl", "18f", 0.032, 0.5831, 0.1561], ["Cl", "18f", 0.0384, 0.1657, 0.8293]], "relaxed_in": "r²SCAN+rVV10", "starting_structure": "a calculated one from the Alexandria database"}, "ground_state": {"method": "r²SCAN+rVV10", "program": "dft", "energy_above_hull_meV_per_atom": 42, "magnetic_order": "none"}, "notes_on_the_results": {"notes": ["Every transition is moved up by 0.83 eV, which makes the least direct gap 5.80 eV, as in HSE06. The band gap in HSE06 is 5.77 eV, and without phonons nothing is absorbed between the two.", "The transition across r²SCAN+rVV10's least direct gap, at the zone-boundary point k = (0.5, 0.5, 0), is weak: its Kane energy 2|p|²/m is 0.59 eV, as a mean over polarisations (0.82 across c and 0.12 along c). The first transition at that point whose mean Kane energy is 1 eV or more lies 1.12 eV higher.", "Some polarisation reaches 1 per μm at 5.80 eV, and at 5.89 eV all of them do, a spread of 0.09 eV. By axis, it is first reached at 5.80 eV across c and 5.89 eV along c.", "Up to 13 eV, the mean ε₂, smoothed by 0.1 eV, has peaks of 1.6 at 6.2 eV, 4.2 at 8.2 eV and 4.1 at 9.9 eV.", "Spin–orbit coupling, which is left out, narrows the band gap by 0.08 eV, and may move the onsets by as much.", "The onsets share the error of HSE06's gap. In our tests on crystals other than halides to which it gave 4 to 6 eV, HSE06 missed 14 measured band gaps by 0.4 eV on average, nearly always too narrow, and 28 edges of absorption by as much, either way."]}, "run_times": {"this_property": ["HSE06 single point with band energies (20 atoms, 3×3×3 k-mesh, bands at 3 k-points): 35 s on 16 vCPUs (AMD EPYC).", "r²SCAN+rVV10 single point with independent-particle optics (20 atoms, 28 k-points, 222 bands, k·p interpolation between the k-points): 3.1 min on 4 vCPUs (Intel Xeon).", "r²SCAN+rVV10 single point with independent-particle optics (20 atoms, 28 k-points, 1 k-point for the optics, 92 empty bands): 72 s on 4 vCPUs (Intel Xeon).", "Together these used 26 vCPU-minutes."]}}